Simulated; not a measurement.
{"formula": "C11H14BrKN4O2Pt", "space_group": "C2/m", "property": "refractive index and optical absorption", "method": {"name": "r²SCAN+rVV10 by independent particles, moved to HSE06's gap, without excitons, local fields, phonons or spin–orbit coupling", "program": "dft", "known_error": "In our tests on 54 crystals with direct gaps over 1.2 eV, it missed the refractive index measured below the gap by 3% on average, while Abbe numbers were about a quarter too high, and absorption near the edge was often only half the measured."}, "notes": ["Local fields would lower the index and the absorption most for light polarised perpendicular to its chains. If p, d or f levels of Pt form a band edge, spin–orbit coupling mixes them, which can brighten a weak or forbidden transition, though not one that parity forbids, and can shrink the spread between polarisations.", "If this gap lies between the filled and the empty d levels of Pt, excitations within that shell can absorb light far below it.", "The onsets share the error of HSE06's gap. We have no test on such crystals, and in our tests on nine compounds of Pd, Pt or Ir without moments, none an oxide, fluoride or chloride, HSE06 missed the measured gap by 0.3 eV on average, either way.", "Coordinates of k are in the reciprocal axes of the conventional cell.", "The remaining notes are on the crystal's structure and ground state.", "In our tests on compounds of Rh, Ir, Pd, Pt or Au with oxygen or a halogen, the gap in r²SCAN+rVV10 was typically 30 to 50% narrower than HSE06's, which may itself be too wide."], "caution": "Some of these results are doubtful; see the notes after them.", "values": {"refractive_index_at_long_wavelengths": 1.77, "electronic_permittivity": 3.14, "refractive_index_at_589_nm": 1.82, "refractive_index_at_589_nm_by_polarisation": {"at 9° from c": 1.64, "along b": 1.89, "nearly perpendicular to the bc plane": 1.9}, "birefringence_at_long_wavelengths": 0.228, "birefringence_at_589_nm": 0.256, "abbe_number": 24, "onset_of_direct_absorption_at_1_per_μm_eV": 4.06, "onset_above_band_gap_eV": 0.18, "onset_of_direct_absorption_at_10_per_μm_eV": 4.14, "direct_absorption_at_589_nm_per_μm": 0, "efficiency_of_an_ideal_solar_cell_0.5_μm_thick_by_direct_absorption_percent": 0.0}, "structure": {"cell": {"a": 10.271, "b": 17.853, "c": 8.005, "beta": 101.63}, "sites": [["K", "4i", 0.0079, 0, 0.2972], ["Pt", "4i", 0.3159, 0, 0.6512], ["C", "4i", 0.345, 0, 0.217], ["C", "8j", 0.0388, 0.3124, 0.8152], ["C", "8j", 0.0539, 0.4245, 0.2632], ["C", "8j", 0.138, 0.3638, 0.8409], ["C", "8j", 0.2061, 0.151, 0.5506], ["C", "8j", 0.2116, 0.3193, 0.2826], ["O", "8j", 0.1704, 0.0759, 0.5561], ["N", "8j", 0.0776, 0.3506, 0.2477], ["N", "8j", 0.0791, 0.4325, 0.7945], ["H", "4i", 0.2585, 0, 0.112], ["H", "4i", 0.3127, 0, 0.3403], ["H", "8j", 0.0393, 0.253, 0.8414], ["H", "8j", 0.1154, 0.1855, 0.5212], ["H", "8j", 0.2016, 0.2585, 0.2869], ["H", "8j", 0.2441, 0.3588, 0.8873], ["H", "8j", 0.2373, 0.3387, 0.5508], ["H", "8j", 0.2391, 0.1661, 0.8222], ["Br", "4g", 0, 0.1234, 0]], "relaxed_in": "r²SCAN+rVV10", "starting_structure": "a measured one from the Crystallography Open Database"}, "ground_state": {"method": "r²SCAN+rVV10", "program": "dft", "energy_above_hull_meV_per_atom": 220, "magnetic_order": "none"}, "notes_on_the_results": {"notes": ["Every transition is moved up by 0.93 eV, which makes the least direct gap 3.91 eV, as in HSE06. The band gap in HSE06 is 3.88 eV, and without phonons nothing is absorbed between the two.", "The transition across r²SCAN+rVV10's least direct gap, at the zone-boundary point k = (0, 0, 0.5), is forbidden or nearly so: its Kane energy 2|p|²/m is under 0.01 eV. The first transition at that point whose mean Kane energy is 1 eV or more lies 1.35 eV higher.", "Some polarisation reaches 1 per μm at 3.97 eV, but from 4.49 to 4.67 eV none does, and only at 4.83 eV do they all. The first polarisation lies nearly perpendicular to the bc plane and the last along b, 90° apart. In between, the strongest absorption falls back to 0.00 per μm, at 4.57 eV.", "Up to 11 eV, the mean ε₂, smoothed by 0.1 eV, has peaks of 1.9 at 4.3 eV, 2.0 at 5.6 eV, 3.0 at 8.0 eV and 2.6 at 8.5 eV.", "Spin–orbit coupling, which is left out, narrows the least direct gap by 0.10 eV, and may move the onsets by as much.", "A weaker band lies below the main absorption, and the onset at 1 per μm may be either's."]}, "run_times": {"this_property": ["HSE06 single point with band energies (68 atoms, 20 k-points, bands at 3 k-points): 41 s on 32 vCPUs (AMD EPYC).", "r²SCAN+rVV10 single point with independent-particle optics (68 atoms, 24 k-points, 12-point k-mesh for the optics, 304 bands, k·p interpolation between the k-points): 63 s on 16 vCPUs (AMD EPYC).", "r²SCAN+rVV10 single point with independent-particle optics (68 atoms, 24 k-points, 1 k-point for the optics, 107 empty bands): 36 s on 16 vCPUs (AMD EPYC).", "Together these used 48 vCPU-minutes."]}}